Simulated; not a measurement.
{"formula": "SrSc2S4", "space_group": "Pnma", "property": "doping limits", "method": {"name": "r²SCAN supercells of the charged native defects, at one k-point, corrected for their size, and set against HSE06's band edges", "program": "VASP 6.6.1, with our DFT code for the band edges and the permittivity, and pydefect 0.10.1 for the correction", "known_error": "Where two crystals' limits differed by 0.75 eV or more, the one with the lower value had reached the higher measured carrier density in 26 of 26 p-type pairs, mostly against three oxides, and 36 of 47 n-type ones, and in wide gaps the limits can be too hopeful by 0.7 eV or more."}, "notes": ["The limits are from vacancies of Sr, Sc and S; interstitial Sr, Sc and S; the antisites S on Sr, S on Sc, Sr on S, Sc on S, Sc on Sr and Sr on Sc. Of the sites of S, only three were calculated. Net charges are in brackets, with any spin. With its electrons paired, each is taken at its usual charges, or, if it has none, at growing charges of both signs, up to one that is too great for it, and beyond 4 only as far as its ions' full charges lead. Unpaired electrons are tried where one of those states has a level for them. A listed state needn't be the defect's stable one anywhere in the gap, and at a high charge may include carriers that the host traps beside it. The supercell has 84 atoms, and its images lie 11.4 Å apart. There, at one mean-value k-point, away from Γ, VASP relaxed 109 defect structures with PBEsol, and then, with r²SCAN, each defect's best at each charge that it held. A relaxation stops, often at its first step in the second functional, once it is predicted to gain under 4 meV more in the first or 8 meV in the second, and that gain is counted. One that runs out of steps may have up to 50 meV left. The size correction (after Kumagai and Oba) uses a static permittivity of 15.1 to 18.8 by axis.", "A limit is the Fermi level at which the first of these native defects costs nothing, and says nothing of whether a dopant dissolves or is shallow.", "The remaining notes are on the crystal's structure and ground state.", "The gap in r²SCAN is typically 20 to 30% too narrow, by our tests."], "structure": {"cell": {"a": 11.692, "b": 3.793, "c": 13.707}, "sites": [["Sr", "4c", 0.2392, 0.25, 0.1661], ["Sc", "4c", 0.0598, 0.25, 0.3903], ["Sc", "4c", 0.0811, 0.25, 0.9014], ["S", "4c", 0.0863, 0.25, 0.5747], ["S", "4c", 0.2964, 0.25, 0.8398], ["S", "4c", 0.3777, 0.25, 0.5269], ["S", "4c", 0.4721, 0.25, 0.2844]], "relaxed_in": "r²SCAN", "starting_structure": "a measured one from the Crystallography Open Database"}, "values": {"host_band_gap_eV": 2.33, "p_type_limit_above_valence_band_eV": -0.26, "n_type_limit_below_conduction_band_eV": -0.46, "growth_for_these_limits": "the best for each doping"}, "ground_state": {"method": "r²SCAN", "program": "our DFT code", "energy_above_hull_meV_per_atom": 0, "magnetic_order": "none"}, "notes_on_the_results": {"notes": ["Aligned by the mean electrostatic potential, HSE06's valence-band top lies 0.34 eV below r²SCAN's, and its conduction-band bottom 0.26 eV above r²SCAN's, whose gap is 1.73 eV with the supercell's settings. The chemical potentials are bounded by the crystal's competing phases, calculated in our DFT code with r²SCAN at 0 K. Any lower form of its own formula is ignored.", "p-type limit: −0.26 eV, counted from the valence-band top into the gap, and so inside the band. Only with the Fermi level there would the S vacancy (2+) cost nothing. By HSE06's edges that is too near the edge to tell whether p-type doping is hindered. This is in the growth that favours p-type doping most, with chemical potentials, counted from the elements at 0 K, of −4.93 eV for Sr, −5.63 eV for Sc and 0.00 eV for S, in equilibrium with elemental S and solid SrS from the Materials Project.", "In that growth, with the Fermi level at the valence-band top, the formation energies, in the order in which the donors would pin it, are 0.53 eV for the S vacancy (2+), 1.78 eV for interstitial Sc (3+), 0.70 eV for Sc on Sr (+), 4.02 eV for Sc on S (5+), 0.88 eV for S on Sc (+), 3.56 eV for Sr on S (4+), 4.52 eV for Sc on S (4+, spin 1/2), 3.13 eV for interstitial Sr (2+), 3.23 eV for interstitial Sc (2+, spin 1/2), 4.89 eV for Sr on S (3+, spin 1/2), 5.43 eV for Sc on S (3+, spin 1), 6.75 eV for Sr on S (2+), 7.03 eV for Sc on S (2+, spin 1/2) and 8.91 eV for Sc on S (+, spin 1). Around the S vacancy (2+), its 3 nearest Sc (at first 2.57 to 2.61 Å away) move about 0.3 Å outwards, and its 2 nearest Sr (at first 3.02 Å away) move about 0.15 Å outwards.", "n-type limit: −0.46 eV, counted from the conduction-band bottom into the gap, and so inside the band. Only with the Fermi level there would the Sr vacancy (2−) cost nothing. This is in the growth that favours n-type doping most, with chemical potentials, counted from the elements at 0 K, of −2.39 eV for Sr, −1.82 eV for Sc and −2.54 eV for S, in equilibrium with solid SrS from the Materials Project and solid Sc₅S₆ from Alexandria. The limit depends on how stable solid Sc₅S₆ really is, for which only a predicted structure was used.", "In that growth, with the Fermi level at the conduction-band bottom, the formation energies, in the order in which the acceptors would pin it, are 0.92 eV for the Sr vacancy (2−), 2.26 eV for the Sc vacancy (3−), 0.92 eV for Sr on Sc (−), 4.83 eV for S on Sr (4−), 4.72 eV for S on Sr (3−, spin 1/2), 3.44 eV for interstitial S (2−), 3.71 eV for the Sc vacancy (2−, spin 1/2), 6.21 eV for S on Sc (3−), 4.36 eV for S on Sr (2−), 7.11 eV for S on Sc (2−, spin 1/2), 3.93 eV for interstitial S (−, spin 1/2), 5.83 eV for S on Sr (−, spin 1/2) and 7.52 eV for S on Sc (−). Where a defect costs more at a greater charge, by these energies it never takes that charge with the Fermi level in the gap. Around the Sr vacancy (2−), its 8 nearest S (at first 3.02 to 3.19 Å away) move about 0.05 Å outwards.", "S on Sr (2+), S on Sr (+), S on Sc (3+) and S on Sc (2+) are left out, since each doesn't hold that charge here, and takes electrons from the valence band or from distant atoms. The S vacancy (2−), the S vacancy (−), S on Sc (5−), S on Sc (4−), Sr on S (2−), Sr on S (−) and Sc on S (−) are left out, since each doesn't hold that charge here, and gives electrons to the conduction band or to distant atoms. Whether a defect holds a charge was tested only in PBEsol or r²SCAN, so a state that is left out might be held with the Fermi level between r²SCAN's band edge and HSE06's. Both limits lie beyond r²SCAN's own band edges, so such a state could pin the Fermi level sooner."]}, "run_times": {"this_property": ["Our DFT code, r²SCAN single point (28 atoms, 20 k-points): 49 s on 4 vCPUs (Intel Xeon Platinum 8259CL).", "Our DFT code, HSE06 single point with band energies (28 atoms, 24 k-points, bands at 2 k-points): 4.1 min on 32 vCPUs (AMD EPYC).", "Our DFT code, r²SCAN single point with band energies (28 atoms, 48 k-points, bands at 4 k-points): 11 s on 16 vCPUs (AMD EPYC).", "Our DFT code, r²SCAN DFPT Γ-point phonons, permittivity and Born charges with their ground state (28 atoms, 24 k-points, further k-points of its own for the field's response): 2.6 min on 16 vCPUs (AMD EPYC).", "pydefect, finite-size charge corrections, 140 runs: 2 to 3 s each on 4 vCPUs, summing to 5.6 min.", "Its runs, timed or not, include those on the perfect crystal, and any on an element, but not those behind its hull of competing phases."]}}